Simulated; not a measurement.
{"formula": "GaAl4Sb5", "space_group": "Imm2", "property": "point defect", "of": {"defect": "Tm on Ga's site"}, "method": {"name": "r²SCAN+rVV10 supercell at one k-point, searched from several starting structures in PBEsol, corrected for its size, and set against HSE06's band edges, with the 4f electrons of Tm held in the core, as many as Tm³⁺ has", "program": "VASP 6.6.1, with our DFT code for the band edges and the permittivity, and pydefect 0.10.1 for the correction", "known_error": "This sort of defect wasn't checked systematically, but donors' levels deeper than 0.1 eV were 0.4 eV from measured ones on average, and anion vacancies' 0.6 eV; any level at which the 4f shell of Tm gains or loses an electron is missing, and so is any charge that needs one; formation energies were 0.5 eV off for Schottky and Frenkel pairs, nearly all in halides, and a like calculation of neutral oxygen vacancies was 0.8 eV off."}, "notes": ["Charges from +2 to −4 were calculated, in a supercell of 50 atoms whose images lie 10.7 Å apart. There, at one mean-value k-point, away from Γ, VASP relaxed 25 defect structures with PBEsol, and then, with r²SCAN+rVV10, the best at each charge that the defect held. A relaxation stops, often at its first step in the second functional, once it is predicted to gain under 4 meV more in the first or 8 meV in the second, and that gain is counted. One that runs out of steps may have up to 50 meV left. The size correction (after Kumagai and Oba) uses a static permittivity of 12.2 to 12.3 by axis.", "The 4f electrons of Tm are held in the core, so any band edge, level or trapping that they would bring is left out.", "The remaining notes are on the crystal's structure and ground state.", "The gap in r²SCAN+rVV10 is typically 20 to 30% too narrow, by our tests.", "With spin–orbit coupling a gap in r²SCAN+rVV10 is usually too narrow, so it needn't be nearer the real one than the gap without."], "caution": "Some of these results are doubtful; see the notes after them.", "values": {"host_band_gap_eV": 1.6, "stable_charges": [0], "transition_levels": [], "formation_energy_with_fermi_level_at_valence_band_top_eV": {"0": 1.95, "-1": 3.84, "-2": 5.56, "-3": 7.38}, "formation_energy_with_fermi_level_in_mid_gap_eV": 1.95, "growth_for_these_energies": {"favours_the_defect": "most", "chemical_potentials_from_elements_at_0_K_eV": {"Tm": -2.24, "Ga": 0.0}, "in_equilibrium_with": ["solid AlSb from the Materials Project", "solid TmSb from the Materials Project"]}}, "structure": {"cell": {"a": 4.35, "b": 21.729, "c": 6.142}, "sites": [["Ga", "2a", 0, 0, 0], ["Al", "4d", 0, 0.1996, 0.0005], ["Al", "4d", 0, 0.4004, 0.0001], ["Sb", "2b", 0, 0.5, 0.7476], ["Sb", "4d", 0, 0.0994, 0.7503], ["Sb", "4d", 0, 0.2999, 0.7506]], "relaxed_in": "r²SCAN+rVV10", "starting_structure": "a calculated one from the Materials Project"}, "ground_state": {"method": "r²SCAN+rVV10", "program": "our DFT code", "energy_above_hull_meV_per_atom": 1, "magnetic_order": "none"}, "notes_on_the_results": {"notes": ["Aligned by the mean electrostatic potential, HSE06's valence-band top lies 0.19 eV below r²SCAN+rVV10's, and its conduction-band bottom 0.15 eV above r²SCAN+rVV10's, whose gap is 1.26 eV with the supercell's settings. These values leave out spin–orbit coupling, which narrows the ground state's gap by 0.22 eV. Unless it is said below, a deep level stays put while those edges move, so its depth changes by that edge's shift.", "The defect is neutral at every Fermi level, with no level in the gap. No negative state was found to be stable in the gap (though the crossing (0/−1) lies only 0.28 eV inside the conduction band).", "At a charge of 0, it has 4 Sb at 2.89 Å, where Ga had 4 Sb at 2.65 Å.", "At a charge of −2 it or the atoms near it can rearrange, but the best such structure that was found misses being stable by 0.40 eV where it comes nearest: it has 4 Sb at 2.90 to 2.95 Å and 1 Al at 2.97 Å, where Ga had 4 Sb at 2.65 Å, and lies 0.3 Å off the site, and one Al atom has moved 1.5 Å towards the defect's site.", "These energies put the crystal 1 meV per atom above its competing phases of other formulas, which is within the functional's error, so it is taken as level with them, which narrows the chemical potentials' range or fixes them.", "With the Fermi level at the valence-band top, the formation energy is 9.79 eV at a charge of −4. By these runs that charge is never stable, and in a larger cell the defect may not keep it.", "At a charge of −1 and −3, where it isn't stable, the last carriers may be the band's own, which only so small a cell holds near the defect. An electron that might trap itself beside it wasn't sought. Only the nearest neighbours are listed, so longer bonds may be left out."]}, "run_times": {"this_property": ["Our DFT code, r²SCAN single point, 2 runs (10 atoms): 7 s (36 k-points) and 18 s (200 k-points) on 4 vCPUs (Intel Xeon).", "Our DFT code, r²SCAN single point with band energies, 4 runs (10 atoms): from 9 s (36 k-points, bands at 10 k-points) to 20 s (36 k-points, bands at 62 k-points) on 4 vCPUs, summing to 60 s.", "Our DFT code, HSE06 single point with band energies (10 atoms, 64 k-points, bands at 3 k-points): 2.0 min on 16 vCPUs (AMD EPYC).", "Our DFT code, r²SCAN DFPT Γ-point phonons, permittivity and Born charges with their ground state (10 atoms, 64 k-points, 432-point k-mesh for the density and further k-points of its own for the field's response): 2.0 min on 16 vCPUs (AMD EPYC).", "pydefect, finite-size charge corrections, 27 runs: 2 to 3 s each on 4 vCPUs (Intel Xeon), summing to 57 s.", "Its runs, timed or not, include those on the perfect crystal, and any on an element, but not those behind its hull of competing phases."]}}